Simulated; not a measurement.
{"series": "The residual resistivity of Al3Ti (D022) with O between the sites", "what_changes": "their number", "about": "These values are gathered from the members' own records, and the series may have further members that aren't given here. A pair of members is compared in the methods that have both. The methods disagree on it if two put it in opposite orders, each by more than any stated margin, and it's otherwise too close to tell if one is within that margin. Signs are counted likewise. A percentage is null where the mean size is within the margin. Agreement between methods doesn't show that they're right.", "quantities": [{"quantity": "the residual resistivity, in µΩ·cm", "methods_and_checks": ["The Kubo–Greenwood formula on plane-wave DFT in VASP, with our own extrapolation from an added scattering rate η to none, in three random supercells of about 200 sites, with their atoms at rest after relaxations by a learned potential and then PBEsol. That potential alone chose the place between the sites. The cells' scatter leaves a value unsure by several per cent or more, in all the methods alike, so close members' order is unsure. We didn't calculate whether a crystal would hold so much disorder. We compared about 680 of our results with about 3 defects for each 100 sites, in PBEsol, with the dilute limit by another method and program, which they needn't match exactly. In hosts with ample carriers, about 530 defects with no spin gave a median of 0.99 times that limit, with four fifths between 0.78 and 1.22 times, and all between 0.3 and 2.5. Another 70 weak scatterers, whose limit is under 5 µΩ·cm, gave 0.8 to 2.3 times, and 34 that were run with spin 0.2 to 1.9. In semimetals and other hosts with few carriers, 46 gave 0.1 to 3.3 times. That leaves out the cases that we call unresolved and ten whose guests lay in another place, and no larger amount was compared. The functionals share these errors, so their spread is no bound on them. This method narrowly passed its lab check on crystals. r²SCAN (or PBEsol, for three with moments) was off by a factor of 1.32 on average, where our limit for passing is 1.35, against the measured residual resistivities of 21 crystals with 2 to 26% of vacancies or solutes. It gave 0.6 to 1.3 times the measured value, but 3.5 times for one nitride whose perfect crystal is unstable. It put in the right order all ten pairs that differ only in amount, and whose measured values differ by over 20%. None had interstitials or exchanged atoms, and none was of NiAl, TiN, Ru, Mo, Rh or Ir."], "members": [{"member": "3.1 for each 100 of all its sites", "r²SCAN": 57.4, "PBEsol": 58.4, "LDA": 58.5}, {"member": "6.2 for each 100 of all its sites", "r²SCAN": 98.6, "PBEsol": 99.0, "LDA": 98.9}, {"member": "12.0 for each 100 of all its sites", "r²SCAN": 184.0, "PBEsol": 180.0, "LDA": 180.0}], "agreement": {"margin": 2.0, "all methods": {"on_each_member's_sign": {"agree": 3, "disagree": 0}, "on_each_pair's_order": {"agree": 3, "disagree": 0}}, "PBEsol against r²SCAN": {"on_each_member's_sign": {"agree": 3, "disagree": 0}, "on_each_pair's_order": {"agree": 3, "disagree": 0}, "mean_difference": -0.867, "mean_absolute_difference_as_percent_of_the_mean_size": 1.6, "mean_absolute_difference_in_changes_between_members_as_percent_of_their_mean_size": 3.9}, "LDA against r²SCAN": {"on_each_member's_sign": {"agree": 3, "disagree": 0}, "on_each_pair's_order": {"agree": 3, "disagree": 0}, "mean_difference": -0.867, "mean_absolute_difference_as_percent_of_the_mean_size": 1.6, "mean_absolute_difference_in_changes_between_members_as_percent_of_their_mean_size": 4.0}}}]}